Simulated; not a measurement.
{"formula": "MgPt2", "space_group": "I4_1/amd", "property": "optical response and colour of a metal", "method": {"name": "r²SCAN", "program": "dft", "known_error": "In our tests on 21 metals, its reflectance near 633 nm missed the measured one by 4 percentage points in the median, but by 19 to 28 in copper, TiN and AuAl₂, and in an earlier test by 38 in VN."}, "notes": ["The spectrum is that of independent particles, without local fields or spin–orbit coupling. The free electrons' damping isn't calculated, but taken as 0.1 eV. The transitions between bands are smeared by 0.1 eV, and their lifetimes, which would smooth peaks and dips, are left out.", "A reflectance is a flat surface's at normal incidence, and the colour is that of its mirror reflection in daylight. They and ε are means over polarisations. The film is free-standing and has that mean ε, and the sunlight is AM1.5G. The sphere is far smaller than the wavelength, and a value for a range is a mean over photon energy.", "The lowest plasmon is taken as the first energy at which ε₁ rises through zero with an ε₂ under 2, or under 5 if that zero is sharp. The strongest peak of energy loss can lie far higher. Over 8 eV ε₁ often grazes zero, so the plasmon can be many eV wide, and another zero could have counted. Its energy hasn't been tested against measurement."], "values": {"unscreened_plasma_energy_of_free_electrons_eV": 4.48, "least_unscreened_plasma_energy_over_polarisations_eV": 3.68, "polarisation_of_plasmon_and_onset": "across c", "lowest_plasmon_eV": 19.17, "interband_onset_eV": null, "reflectance_percent": {"450 nm": 56, "550 nm": 61, "633 nm": 66, "650 nm": 67}, "permittivity_at_633_nm": {"ε1": -12, "ε2": 22}, "interband_ε2": {"0.5 eV": 87, "0.75 eV": 62, "1 eV": 52, "1.25 eV": 44, "1.5 eV": 32, "2 eV": 21, "3 eV": 13, "5 eV": 5.8}, "plasmonic_quality_−ε1/ε2_at_633_nm": 0.53, "colour_CIELAB": {"L*": 83, "a*": 0, "b*": 5, "C*": 5}, "sunlight_absorbed_by_an_opaque_piece_percent": 33, "daylight_through_a_10_nm_film_percent": 22, "width_of_hyperbolic_range_eV": 0.0, "absorption_of_a_small_sphere_in_water_um2_per_um3": {"400 to 700 nm": 16, "700 to 1350 nm": 3.6}, "mean_interband_ε2_from_800_to_2500_nm": 53}, "structure": {"origin_choice": 2, "cell": {"a": 3.914, "c": 24.065}, "sites": [["Mg", "8e", 0, 0.25, 0.2959], ["Pt", "8e", 0, 0.25, 0.1234], ["Pt", "8e", 0, 0.25, 0.7907]], "relaxed_in": "r²SCAN", "starting_structure": "a calculated one from the Alexandria database"}, "ground_state": {"method": "r²SCAN", "program": "dft", "energy_above_hull_meV_per_atom": 0, "magnetic_order": "none"}, "notes_on_the_results": {"notes": ["The free electrons' plasma energy is 4.48 eV (4.8 across c and 3.7 along c). The plasmon is given for light polarised across c, where the crystal conducts best. That polarisation's ε₁ first rises through zero at 5.53 eV, but with an ε₂ of 5.2 that is too damped to count as a plasmon. The lowest zero that is sharp, or has little loss, is the plasmon at 19.17 eV.", "For light polarised across c, the ε₂ of the transitions between bands is already over 1 at 0.3 eV, the lowest energy that is looked at, so no onset is given. A clear window, in which it stays under 1 just above the plasmon, is looked for only where the plasmon lies under 5 eV.", "At 633 nm, depending on the polarisation, it reflects 65% across c and 70% along c, a contrast of 6 points by the unrounded values.", "The absorption of a small sphere of it in water has no strong, clear peak between 0.5 and 5 eV, but rises to 79 μm² per μm³ by 5 eV. The sphere's plasmon needs ε₁ near −3.5 and a small ε₂.", "From 0.46 eV to 1.24 eV, ε₁ is negative for one polarisation and positive for another, and that is the widest of several such stretches. But to count as hyperbolic it has to be larger in size than ε₂ in both, and no such range is 0.05 eV wide. Within that stretch it comes nearest at 1.04 eV, where ε is −22 + 53i across c and 10 + 51i along c."]}, "run_times": {"this_property": ["r²SCAN single point with independent-particle optics (12 atoms, 324 k-points, 162-point k-mesh for the optics, 190 bands, k·p interpolation between the k-points): 2.3 min on 4 vCPUs (AMD EPYC)."]}}